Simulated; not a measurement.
{"formula": "YAc(AsO4)2", "space_group": "I-4", "property": "effective masses", "method": {"name": "r²SCAN without spin–orbit coupling or phonons, as the bare bands' conductivity masses, averaged over each edge's carriers at 300 K", "program": "The DFT code and BoltzTraP2 26.3.1"}, "notes": ["A carrier's mass is the harmonic mean over directions.", "The distance to the next band is the least at one k-point, among the states within 0.1 eV of the edge.", "Spin–orbit coupling on its heavy atoms can change the masses markedly.", "The remaining notes are on the crystal's structure and ground state.", "The gap in r²SCAN is typically 20 to 30% too narrow, by our tests."], "caution": "Some of these results are doubtful; see the notes after them.", "values": {"electron_mass_mₑ": 0.46, "electron_density_of_states_mass_mₑ": 0.45, "effective_density_of_conduction_states_at_300_K_per_cm3": 7.5e+18, "conduction_bottom_at": "Γ", "distance_to_the_next_conduction_band_eV": 1.31, "hole_mass_mₑ": 3.3, "hole_masses_by_direction_mₑ": {"in the ab plane": 2.9, "along c": 4.7}, "hole_density_of_states_mass_mₑ": 6.8, "effective_density_of_valence_states_at_300_K_per_cm3": 4.4e+20, "valence_top_at": "Γ", "distance_to_the_next_valence_band_eV": 0.0}, "structure": {"cell": {"a": 5.148, "c": 11.781}, "sites": [["Y", "2a", 0, 0, 0], ["Ac", "2c", 0, 0.5, 0.25], ["As", "2b", 0, 0, 0.5], ["As", "2d", 0, 0.5, 0.75], ["O", "8g", 0.1178, 0.2524, 0.8301], ["O", "8g", 0.1468, 0.7552, 0.4281]], "relaxed_in": "r²SCAN", "starting_structure": "a calculated one from the Alexandria database"}, "ground_state": {"method": "r²SCAN", "program": "dft", "energy_above_hull_meV_per_atom": 56, "magnetic_order": "none"}, "notes_on_the_results": {"notes": ["Two bands meet at the valence top, to within 5 meV."], "on_the_method": {"known_error": "We have no test on bands as narrow as its holes', whose masses depend strongly on the functional, and whose real carriers often hop as small polarons, while in our tests the electrons' masses of 12 semiconductors were 8% off HSE06's."}}, "run_times": {"this_property": ["r²SCAN single point with band energies (12 atoms, 75 k-points, bands at 67 k-points): 43 s on 4 vCPUs (Intel Xeon).", "r²SCAN single point with band energies, 4 runs (12 atoms, 75 k-points): from 18 s (bands at 158 k-points) to 40 s (bands at 320 k-points) on 16 vCPUs (Intel Xeon), summing to 1.9 min.", "BoltzTraP2, band interpolation and Boltzmann transport (12 atoms, 6 bands, 488 irreducible k-points): 14 s on 4 vCPUs (Intel Xeon).", "Together these used 35 vCPU-minutes."]}}